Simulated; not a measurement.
{"material": "amorphous SiO₂/largely crystalline HfO₂ with an oxide layer of 75% Yb and 25% Be", "family": "dipole layers between amorphous silica and largely crystalline hafnia", "design": {"dopant": "Be", "codopant": "Yb", "share": 75}, "added_cations_1e14_per_cm2": {"Be": 1.81, "Yb": 5.44}, "method": "Learned potentials made this structure. NEP89 quenched the two films, and PET-MAD relaxed them, and then, with every mass set to 25 u, melted the middle of the stack at 5000 K, held it at 3200 K for 4.5 ps, cooled it to 1400 K in 9 ps and then to 100 K, and relaxed it. r²SCAN in VASP at 420 eV (PAW, Γ point, dipole correction) then relaxed it for up to 12 steps, towards 0.12 eV/Å. Atoms tagged 0 stayed where the potentials put them, and those tagged 2 moved as one body. A threshold shift is the vacuum step of a blank, which is the same stack with a layer of HfO₂, less this stack's. The learned potential is poor for open 4f shells, so it melted Lu in place of Yb, and only the DFT relaxation tells the two apart. There Yb is trivalent, with its 4f electrons held in the core, so their levels are left out of the gap. Our DFT code has no PAW file of Eu, Gd or Yb with 4f in the core, so VASP calculated these cells. The undoped ones are our DFT code's.", "check_against_measurements": "This method missed its check: for six elements, differences between mean shifts were 0.32 V off, where 0.25 was allowed and predicting no change gives 0.44. That supports a large change's direction, and not its size. The other quantities are unchecked. No measured shift was compared for Be. No measured shift was compared for Yb.", "limits": "There is no silicon channel, gate metal or fixed charge, and the layer was put at the interface by hand. The potentials have no explicit long-range electrostatics. PET-MAD's energies favour large dipoles more than r²SCAN's do, so it probably exaggerates differences between layers. The slab's free faces can set its gap. The melt's height is fixed by an assumed volume for each oxide, which the added thickness mostly repeats.", "note": "This is one small glass. Its step scatters from glass to glass by 0.6 to 1.2 V, depending on the layer, so only the mean of many is a prediction. A state's shares are of its weight inside VASP's PAW spheres, and another division would give other shares.", "zero_of_the_shifts": "The blank only adds HfO₂ to HfO₂, which should shift nothing, yet its vacuum step lies 0.26 ± 0.05 V from that of the stack with no layer, for an unknown cause. So the zero of these shifts is unsure by about that much, and those from the blank were mostly more negative than the measured ones.", "threshold_shift_of_all_cells_V": {"mean": -0.31, "standard_error": 0.082, "cells": 125, "mean_from_the_stack_with_no_layer": -0.051}, "r2SCAN": {"vacuum_step_hafnia_less_silica_eV": 0.23, "slab_gap_eV": 3.623, "highest_filled_state_shares": {"O": 0.94, "Si": 0.0, "Hf": 0.06, "Yb": 0.0, "Be": 0.0}, "lowest_empty_state_shares": {"O": 0.21, "Si": 0.05, "Hf": 0.4, "Yb": 0.34, "Be": 0.0}, "threshold_shift_V": -1.199, "largest_force_left_eV_per_angstrom": 0.082, "dopants": {"Be": {"effective_coordination_number": 2.95, "oxygen_bond_angstrom": 1.597, "share_of_its_oxygens_on_Si": 0.33, "share_of_its_oxygens_on_Hf": 0.67}, "Yb": {"effective_coordination_number": 5.25, "oxygen_bond_angstrom": 2.186, "share_of_its_oxygens_on_Si": 0.52, "share_of_its_oxygens_on_Hf": 0.76}}, "Si_O_Si_bridges": 41, "oxygens_on_one_Si": 15, "O_O_bonds": 0}, "structure_from_the_learned_potentials": {"cell_angstrom": [10.5, 10.5, 29.0], "elements": "O O O Si O O Si O O Si Si Si O O Si Si O Si O Si O Si Si Si O O Si O Si O O O Si Si O O Si O O Si O O Si O O O O O O O O O O Si O Si Si O O Si O O O O O O O O Si O O O O Hf Hf O O O O O O O O Hf Hf O O Hf O O O Hf O O O O Hf Hf O O O O Hf O Hf O O O Hf O Hf Hf O O O O O Hf Hf Hf O O O Hf Hf O O Hf O Hf O O O Hf O Hf O O O O Hf O Hf O O Yb Be O O Yb Be O O O Yb O Yb O Yb Yb O O O", "tags": "0110111100111100010000100000110111010111101111010000110011100111100010102121122122212112121111111122221112222122121112211221221112222211211222111111111111111111111", "positions_angstrom": [[9.99, 1.163, 5.484], [7.283, 1.017, 11.102], [4.265, 8.955, 12.927], [6.334, 0.602, 7.273], [10.426, 8.461, 9.439], [1.956, 5.947, 15.629], [8.363, 2.147, 10.714], [0.918, 9.583, 11.655], [8.33, 4.993, 7.976], [7.31, 4.896, 9.24], [0.345, 1.594, 9.261], [3.633, 7.654, 9.378], [8.72, 7.804, 12.075], [9.44, 1.279, 9.941], [10.016, 8.405, 7.864], [2.273, 7.023, 7.094], [2.165, 5.665, 6.196], [5.161, 8.189, 11.752], [5.89, 4.426, 8.56], [10.462, 2.546, 6.273], [2.137, 4.033, 8.265], [7.879, 7.685, 6.05], [4.488, 2.33, 11.147], [8.198, 4.75, 6.359], [9.816, 9.944, 7.363], [5.176, 10.099, 6.722], [4.969, 8.501, 6.943], [7.59, 0.715, 6.255], [10.227, 2.729, 13.286], [7.182, 6.058, 10.335], [8.616, 7.689, 7.488], [4.97, 1.202, 10.068], [0.332, 5.342, 11.762], [7.991, 6.414, 11.78], [2.608, 6.528, 8.619], [7.786, 3.471, 10.018], [9.007, 10.452, 6.038], [3.592, 3.466, 10.406], [3.631, 1.604, 12.334], [6.268, 0.21, 10.135], [0.625, 1.473, 13.503], [3.49, 7.952, 6.499], [9.621, 9.217, 16.072], [9.347, 5.45, 11.253], [1.223, 0.272, 9.245], [5.608, 0.045, 16.518], [8.546, 9.016, 5.287], [6.194, 7.144, 12.383], [6.987, 0.029, 8.638], [0.841, 7.789, 7.143], [8.214, 6.169, 5.516], [1.482, 3.083, 5.912], [4.21, 7.223, 10.819], [3.506, 8.32, 14.291], [6.249, 7.796, 6.206], [5.566, 3.624, 7.161], [2.128, 3.85, 9.851], [8.208, 9.43, 16.838], [1.103, 2.652, 10.218], [2.477, 4.132, 6.68], [10.492, 2.224, 7.855], [9.008, 2.608, 12.159], [5.874, 9.336, 10.871], [2.619, 8.854, 9.71], [2.857, 3.417, 14.501], [5.664, 2.043, 7.474], [4.088, 3.887, 6.533], [4.992, 8.235, 8.532], [1.128, 9.38, 10.069], [6.736, 4.058, 6.112], [1.528, 5.12, 10.676], [9.41, 3.754, 5.929], [3.612, 0.507, 21.7], [6.523, 5.466, 18.268], [2.2, 5.764, 22.184], [5.648, 6.022, 16.354], [2.29, 9.357, 20.066], [8.82, 2.265, 23.664], [8.822, 9.261, 23.665], [2.425, 5.728, 20.113], [1.085, 0.514, 21.899], [6.336, 4.015, 21.9], [0.763, 9.265, 23.711], [3.653, 6.161, 16.776], [10.116, 0.513, 23.291], [6.479, 1.454, 14.176], [3.0, 4.387, 17.569], [2.201, 9.263, 22.185], [3.459, 0.763, 14.913], [8.821, 5.765, 23.667], [5.474, 3.72, 18.899], [9.33, 2.997, 16.6], [7.216, 7.357, 18.114], [7.574, 3.908, 17.401], [10.195, 7.279, 18.64], [4.766, 2.626, 16.251], [3.198, 7.605, 19.586], [6.168, 2.219, 17.522], [8.864, 7.508, 21.707], [3.571, 9.261, 23.658], [8.864, 0.509, 21.708], [0.762, 2.264, 23.712], [6.163, 6.432, 14.374], [5.523, 0.965, 18.975], [0.457, 6.549, 16.994], [6.337, 0.516, 21.899], [3.611, 4.011, 21.701], [1.083, 4.013, 21.896], [4.864, 7.514, 23.286], [7.666, 9.202, 20.034], [7.452, 9.265, 22.192], [2.199, 2.265, 22.184], [1.973, 8.73, 14.004], [6.01, 2.264, 23.713], [4.557, 8.995, 19.041], [5.613, 4.325, 14.281], [10.211, 4.742, 16.973], [4.864, 0.513, 23.285], [10.116, 4.013, 23.29], [3.606, 4.157, 19.545], [2.836, 2.302, 19.819], [1.086, 7.513, 21.898], [6.337, 7.515, 21.901], [4.617, 2.401, 14.153], [4.864, 4.013, 23.285], [6.011, 5.763, 23.713], [9.224, 9.878, 14.6], [7.141, 10.254, 15.203], [9.988, 7.664, 15.606], [7.451, 2.265, 22.191], [3.569, 2.262, 23.655], [3.571, 5.765, 23.656], [0.764, 5.762, 23.711], [10.116, 7.513, 23.29], [3.893, 8.715, 15.795], [8.556, 7.464, 19.636], [3.613, 7.509, 21.7], [7.884, 1.515, 16.661], [2.766, 0.539, 17.527], [8.861, 4.012, 21.708], [7.451, 5.764, 22.193], [6.01, 9.266, 23.712], [3.61, 0.374, 19.462], [4.575, 6.168, 18.737], [6.617, 8.372, 14.74], [2.392, 5.287, 13.765], [1.152, 0.46, 17.231], [0.536, 1.922, 16.951], [4.015, 6.72, 14.192], [2.227, 0.241, 13.117], [4.015, 10.3, 16.117], [7.74, 5.553, 13.229], [5.61, 3.026, 12.064], [9.267, 3.124, 14.572], [10.314, 8.394, 13.231], [2.31, 7.267, 17.79], [2.591, 2.587, 16.476], [0.574, 4.062, 12.829], [6.472, 9.422, 18.294], [7.269, 3.43, 13.372], [0.397, 9.75, 16.847], [0.862, 6.522, 12.727], [7.548, 5.741, 20.029]]}, "structure_after_r2SCAN": {"cell_angstrom": [10.5, 10.5, 29.0], "elements": "O O O Si O O Si O O Si Si Si O O Si Si O Si O Si O Si Si Si O O Si O Si O O O Si Si O O Si O O Si O O Si O O O O O O O O O O Si O Si Si O O Si O O O O O O O O Si O O O O Hf Hf O O O O O O O O Hf Hf O O Hf O O O Hf O O O O Hf Hf O O O O Hf O Hf O O O Hf O Hf Hf O O O O O Hf Hf Hf O O O Hf Hf O O Hf O Hf O O O Hf O Hf O O O O Hf O Hf O O Yb Be O O Yb Be O O O Yb O Yb O Yb Yb O O O", "tags": "0110111100111100010000100000110111010111101111010000110011100111100010102121122122212112121111111122221112222122121112211221221112222211211222111111111111111111111", "positions_angstrom": [[9.99, 1.163, 5.484], [7.297, 1.008, 11.099], [4.3, 8.959, 12.903], [6.334, 0.602, 7.273], [10.431, 8.459, 9.436], [2.005, 5.947, 15.573], [8.368, 2.144, 10.7], [0.932, 9.6, 11.646], [8.33, 4.993, 7.976], [7.31, 4.896, 9.24], [0.348, 1.582, 9.258], [3.638, 7.647, 9.385], [8.747, 7.811, 12.067], [9.44, 1.264, 9.927], [10.016, 8.405, 7.864], [2.273, 7.023, 7.094], [2.165, 5.665, 6.196], [5.192, 8.184, 11.739], [5.89, 4.426, 8.56], [10.462, 2.546, 6.273], [2.137, 4.033, 8.265], [7.879, 7.685, 6.05], [4.515, 2.351, 11.139], [8.198, 4.75, 6.359], [9.816, 9.944, 7.363], [5.176, 10.099, 6.722], [4.969, 8.501, 6.943], [7.59, 0.715, 6.255], [10.232, 2.724, 13.271], [7.19, 6.061, 10.327], [8.616, 7.689, 7.488], [4.973, 1.201, 10.066], [0.314, 5.35, 11.766], [7.962, 6.44, 11.801], [2.608, 6.528, 8.619], [7.798, 3.461, 9.987], [9.007, 10.452, 6.038], [3.592, 3.475, 10.402], [3.664, 1.632, 12.333], [6.275, 0.212, 10.136], [0.655, 1.476, 13.457], [3.49, 7.952, 6.499], [9.624, 9.203, 16.044], [9.324, 5.447, 11.271], [1.228, 0.262, 9.219], [5.631, 0.033, 16.47], [8.546, 9.016, 5.287], [6.244, 7.147, 12.362], [6.987, 0.029, 8.638], [0.841, 7.789, 7.143], [8.214, 6.169, 5.516], [1.482, 3.083, 5.912], [4.228, 7.214, 10.819], [3.532, 8.311, 14.265], [6.249, 7.796, 6.206], [5.566, 3.624, 7.161], [2.124, 3.851, 9.853], [8.209, 9.419, 16.804], [1.111, 2.639, 10.211], [2.477, 4.132, 6.68], [10.492, 2.224, 7.855], [9.021, 2.607, 12.136], [5.893, 9.327, 10.848], [2.624, 8.846, 9.715], [2.875, 3.424, 14.495], [5.664, 2.043, 7.474], [4.088, 3.887, 6.533], [4.992, 8.235, 8.532], [1.134, 9.38, 10.067], [6.736, 4.058, 6.112], [1.5, 5.114, 10.662], [9.41, 3.754, 5.929], [3.654, 0.446, 21.637], [6.531, 5.417, 18.244], [2.242, 5.703, 22.122], [5.651, 5.97, 16.329], [2.318, 9.298, 20.015], [8.863, 2.204, 23.602], [8.865, 9.2, 23.603], [2.452, 5.666, 20.062], [1.127, 0.454, 21.837], [6.378, 3.955, 21.837], [0.805, 9.204, 23.649], [3.659, 6.065, 16.778], [10.158, 0.453, 23.229], [6.485, 1.462, 14.139], [2.984, 4.32, 17.548], [2.243, 9.203, 22.122], [3.459, 0.769, 14.896], [8.864, 5.705, 23.604], [5.466, 3.67, 18.834], [9.337, 2.974, 16.582], [7.228, 7.3, 18.078], [7.598, 3.864, 17.386], [10.18, 7.194, 18.547], [4.767, 2.603, 16.236], [3.218, 7.551, 19.546], [6.173, 2.182, 17.491], [8.906, 7.448, 21.645], [3.613, 9.201, 23.595], [8.906, 0.448, 21.646], [0.804, 2.204, 23.65], [6.174, 6.45, 14.392], [5.531, 0.912, 18.921], [0.486, 6.525, 16.913], [6.379, 0.456, 21.837], [3.653, 3.95, 21.639], [1.125, 3.953, 21.834], [4.906, 7.453, 23.224], [7.688, 9.132, 19.982], [7.494, 9.204, 22.13], [2.241, 2.204, 22.122], [2.004, 8.732, 13.957], [6.052, 2.203, 23.65], [4.568, 8.939, 18.994], [5.612, 4.305, 14.255], [10.237, 4.723, 16.824], [4.906, 0.452, 23.222], [10.158, 3.952, 23.228], [3.611, 4.089, 19.517], [2.849, 2.243, 19.784], [1.128, 7.452, 21.836], [6.379, 7.455, 21.839], [4.638, 2.42, 14.165], [4.906, 3.953, 23.223], [6.053, 5.703, 23.651], [9.238, 9.883, 14.574], [7.163, 10.283, 15.175], [10.002, 7.656, 15.545], [7.493, 2.204, 22.129], [3.611, 2.201, 23.593], [3.613, 5.704, 23.594], [0.806, 5.702, 23.649], [10.158, 7.452, 23.228], [3.906, 8.721, 15.762], [8.572, 7.399, 19.589], [3.655, 7.449, 21.638], [7.88, 1.498, 16.572], [2.759, 0.519, 17.514], [8.903, 3.952, 21.646], [7.494, 5.704, 22.131], [6.053, 9.205, 23.65], [3.629, 0.314, 19.423], [4.588, 6.108, 18.7], [6.632, 8.369, 14.725], [2.427, 5.282, 13.715], [1.152, 0.429, 17.221], [0.518, 1.882, 16.921], [4.059, 6.722, 14.134], [2.271, 0.253, 13.11], [4.048, 10.289, 16.073], [7.738, 5.568, 13.254], [5.663, 3.057, 12.004], [9.271, 3.093, 14.554], [10.339, 8.402, 13.224], [2.322, 7.187, 17.761], [2.571, 2.543, 16.444], [0.57, 4.068, 12.827], [6.488, 9.362, 18.256], [7.288, 3.435, 13.363], [0.407, 9.712, 16.827], [0.87, 6.527, 12.718], [7.562, 5.683, 19.977]]}, "run_times": ["melt and quench of 2 cells with the learned potential PET-MAD, 64 runs (163 atoms): 3,358 to 9,322 s each on 4 vCPUs (AMD EPYC).", "r²SCAN relaxation in VASP, 128 runs (163 atoms): 1,114 to 22,033 s each on 16 vCPUs (AMD EPYC, Intel Xeon).", "HSE06 single point in VASP, 4 runs (163 atoms): 1,211 to 2,397 s each on 16 vCPUs (AMD EPYC, Intel Xeon)."]}